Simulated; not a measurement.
{"formula": "C14H6K2O18Tb2", "space_group": "P-1", "property": "electric field gradients and quadrupole couplings", "method": {"name": "r²SCAN+rVV10", "program": "our DFT code", "known_error": "In our tests on 74 crystals, 83 quadrupole couplings of various elements lay typically 10% from the measured ones, and within 25% four times in five, though small ones can be far off."}, "notes": ["The gradients are for atoms at rest. Vzz is the tensor's principal value of largest size. A coupling is the size of eQVzz/h, for the isotope's tabulated quadrupole moment Q (Stone, IAEA, INDC(NDS)-0833, 2021). A site's number counts its element's sites in the structure's order.", "Our tests had no ²H. Where water or a CH₃, NH₃ or NH₄ group turns, a measured coupling is an average, and can be far smaller.", "Any hyperfine field from the 4f moments of Tb is left out.", "The remaining notes are on the crystal's structure and ground state.", "Tb is calculated as trivalent, with its 4f electrons held in the core, so their moment and levels are left out. Its PAW file is pslibrary's, regenerated with an added f projector that was set by agreement with VASP.", "Tb's filled 4f level can really lie above the anions' bands, and narrow the gap greatly.", "The gap in r²SCAN+rVV10 is usually too narrow, unless a real 4f level lies inside it."], "caution": "Some of these results are doubtful; see the notes after them.", "values": {"sites": {"K": {"Vzz_1e21_V_per_m2": 1.99, "asymmetry": 0.76, "Vzz_axis": "at 63° to its shortest bond (to O)", "isotope": "39K", "quadrupole_coupling_size_MHz": 2.91, "highest_NQR_line_MHz": 1.58}, "Tb": {"Vzz_1e21_V_per_m2": null}, "H1": {"Vzz_1e21_V_per_m2": 3.44, "asymmetry": 0.12, "isotope": "2H", "quadrupole_coupling_size_MHz": 0.238, "highest_NQR_line_MHz": 0.186}, "H2": {"Vzz_1e21_V_per_m2": 2.91, "asymmetry": 0.15, "isotope": "2H", "quadrupole_coupling_size_MHz": 0.201, "highest_NQR_line_MHz": 0.158}, "H3": {"Vzz_1e21_V_per_m2": 2.79, "asymmetry": 0.08, "isotope": "2H", "quadrupole_coupling_size_MHz": 0.193, "highest_NQR_line_MHz": 0.148}, "C1": {"Vzz_1e21_V_per_m2": 3.77, "asymmetry": 0.3}, "C2": {"Vzz_1e21_V_per_m2": 3.59, "asymmetry": 0.24}, "C3": {"Vzz_1e21_V_per_m2": 3.66, "asymmetry": 0.24}, "C4": {"Vzz_1e21_V_per_m2": 2.37, "asymmetry": 0.26}, "C5": {"Vzz_1e21_V_per_m2": 2.53, "asymmetry": 0.18}, "C6": {"Vzz_1e21_V_per_m2": 2.78, "asymmetry": 0.07}, "C7": {"Vzz_1e21_V_per_m2": 3.84, "asymmetry": 0.27}, "O1": {"Vzz_1e21_V_per_m2": -11.2, "asymmetry": 0.69, "isotope": "17O", "quadrupole_coupling_size_MHz": 6.95, "highest_NQR_line_MHz": 1.94}, "O2": {"Vzz_1e21_V_per_m2": -12.2, "asymmetry": 0.46, "isotope": "17O", "quadrupole_coupling_size_MHz": 7.56, "highest_NQR_line_MHz": 2.19}, "O3": {"Vzz_1e21_V_per_m2": -11.4, "asymmetry": 0.83, "isotope": "17O", "quadrupole_coupling_size_MHz": 7.04, "highest_NQR_line_MHz": 1.91}, "O4": {"Vzz_1e21_V_per_m2": -11.8, "asymmetry": 0.66, "isotope": "17O", "quadrupole_coupling_size_MHz": 7.3, "highest_NQR_line_MHz": 2.04}, "O5": {"Vzz_1e21_V_per_m2": -13.3, "asymmetry": 0.77, "isotope": "17O", "quadrupole_coupling_size_MHz": 8.21, "highest_NQR_line_MHz": 2.25}, "O6": {"Vzz_1e21_V_per_m2": -12.3, "asymmetry": 0.53, "isotope": "17O", "quadrupole_coupling_size_MHz": 7.59, "highest_NQR_line_MHz": 2.17}, "O7": {"Vzz_1e21_V_per_m2": -12.0, "asymmetry": 0.51, "isotope": "17O", "quadrupole_coupling_size_MHz": 7.43, "highest_NQR_line_MHz": 2.13}, "O8": {"Vzz_1e21_V_per_m2": -12.5, "asymmetry": 0.39, "isotope": "17O", "quadrupole_coupling_size_MHz": 7.73, "highest_NQR_line_MHz": 2.25}, "O9": {"Vzz_1e21_V_per_m2": -12.6, "asymmetry": 0.6, "isotope": "17O", "quadrupole_coupling_size_MHz": 7.79, "highest_NQR_line_MHz": 2.2}}}, "structure": {"cell": {"a": 6.619, "b": 7.488, "c": 10.797, "alpha": 100.44, "beta": 103.08, "gamma": 106.99}, "sites": [["K", "2i", 0.1317, 0.3765, 0.3966], ["Tb", "2i", 0.1313, 0.8463, 0.2467], ["H", "2i", 0.1344, 0.1754, 0.1102], ["H", "2i", 0.363, 0.2307, 0.2249], ["H", "2i", 0.4399, 0.7848, 0.9357], ["C", "2i", 0.0315, 0.4375, 0.045], ["C", "2i", 0.2964, 0.4799, 0.7259], ["C", "2i", 0.3682, 0.1316, 0.8067], ["C", "2i", 0.4004, 0.4858, 0.8671], ["C", "2i", 0.4346, 0.3246, 0.9042], ["C", "2i", 0.466, 0.6594, 0.964], ["C", "2i", 0.484, 0.0995, 0.5085], ["O", "2i", 0.0078, 0.2667, 0.9883], ["O", "2i", 0.1009, 0.5146, 0.1662], ["O", "2i", 0.1116, 0.3472, 0.6625], ["O", "2i", 0.1649, 0.0363, 0.7561], ["O", "2i", 0.2089, 0.1383, 0.1853], ["O", "2i", 0.3065, 0.1017, 0.4378], ["O", "2i", 0.3635, 0.759, 0.4089], ["O", "2i", 0.392, 0.6088, 0.6789], ["O", "2i", 0.4797, 0.9259, 0.2138]], "relaxed_in": "r²SCAN+rVV10", "starting_structure": "a measured one from the Crystallography Open Database"}, "ground_state": {"method": "r²SCAN+rVV10", "program": "our DFT code", "energy_above_hull_meV_per_atom": 98, "magnetic_order_without_4f_moments": "none"}, "notes_on_the_results": {"notes": ["In 10²¹ V/m², Vzz comes out as −7.29 (asymmetry 0.75) at Tb. That isn't given as a value, since the 4f electrons are frozen as a round shell, which leaves out their own gradient.", "Where the asymmetry is near 1, Vzz's sign and axis say little."]}, "run_times": {"this_property": ["Our DFT code, r²SCAN+rVV10 single point with electric field gradients (42 atoms, 96 k-points): 28 s on 16 vCPUs (AMD EPYC)."]}}